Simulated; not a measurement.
{"formula": "BaGa2HfCl8", "space_group": "P2/m", "property": "electric field gradients and quadrupole couplings", "method": {"name": "r²SCAN+rVV10", "program": "dft", "known_error": "In our tests on 74 crystals, 83 quadrupole couplings of various elements lay typically 10% from the measured ones, and within 25% four times in five, though small ones can be far off."}, "notes": ["The gradients are for atoms at rest. Vzz is the tensor's principal value of largest size. A coupling is the size of eQVzz/h, for the isotope's tabulated quadrupole moment Q (Stone, IAEA, INDC(NDS)-0833, 2021). A site's number counts its element's sites in the structure's order.", "Spin–orbit coupling is left out, which can move the gradients at and beside Hf. In our tests it moved some heavy elements' by next to nothing, and Bi's in Bi₂Se₃ by over half.", "The remaining notes are on the crystal's structure and ground state.", "The gap of a halide in r²SCAN+rVV10 is typically 25 to 35% too narrow, by our tests."], "caution": "The crystal's structure or ground state is in some doubt; see the notes after the results.", "values": {"sites": {"Ba": {"Vzz_1e21_V_per_m2": 9.0, "asymmetry": 0.19, "isotope": "137Ba", "quadrupole_coupling_size_MHz": 51.4, "highest_NQR_line_MHz": 25.8}, "Ga": {"Vzz_1e21_V_per_m2": 3.67, "asymmetry": 0.58, "isotope": "69Ga", "quadrupole_coupling_size_MHz": 15.2, "highest_NQR_line_MHz": 8.0}, "Hf": {"Vzz_1e21_V_per_m2": -17.3, "asymmetry": 0.3, "isotope": "177Hf", "quadrupole_coupling_size_MHz": 1410, "highest_NQR_line_MHz": 299}, "Cl1": {"Vzz_1e21_V_per_m2": -1.18, "asymmetry": 0.75, "Vzz_axis": "at 63° to its shortest bond (to Ga)", "isotope": "35Cl", "quadrupole_coupling_size_MHz": 2.33, "highest_NQR_line_MHz": 1.27}, "Cl2": {"Vzz_1e21_V_per_m2": 4.66, "asymmetry": 0.6, "Vzz_axis": "at 14° to its shortest bond (to Hf)", "isotope": "35Cl", "quadrupole_coupling_size_MHz": 9.2, "highest_NQR_line_MHz": 4.87}, "Cl3": {"Vzz_1e21_V_per_m2": 5.84, "asymmetry": 0.34, "Vzz_axis": "towards a neighbouring Hf", "isotope": "35Cl", "quadrupole_coupling_size_MHz": 11.5, "highest_NQR_line_MHz": 5.88}}}, "structure": {"cell": {"a": 5.84, "b": 8.759, "c": 7.262, "beta": 109.86}, "sites": [["Ba", "1a", 0, 0, 0], ["Ga", "2l", 0.5, 0.2443, 0.5], ["Hf", "1b", 0, 0.5, 0], ["Cl", "2m", 0.5363, 0, 0.2622], ["Cl", "2n", 0.4257, 0.5, 0.1968], ["Cl", "4o", 0.0523, 0.2972, 0.7788]], "relaxed_in": "r²SCAN+rVV10", "starting_structure": "a calculated one from the Alexandria database"}, "ground_state": {"method": "r²SCAN+rVV10", "program": "dft", "energy_above_hull_meV_per_atom": 124, "magnetic_order": "none"}, "notes_on_the_results": {"notes": ["By Löwdin's projections, Cl1's p orbital along the axis of Vzz holds 1.83 electrons, and the two across it 1.81 each on average; Cl2's p orbital along the axis of Vzz holds 1.74 electrons, and the two across it 1.81 each on average; Cl3's p orbital along the axis of Vzz holds 1.74 electrons, and the two across it 1.83 each on average. These counts move charge from anions to cations, so they compare only between sites with like neighbours, and to about 0.03 electron. In our tests an imbalance of under 0.2 electron followed the gradient poorly.", "The remaining notes are on the crystal's structure and ground state.", "The crystal's relaxation moved far from the starting structure."]}, "run_times": {"this_property": ["r²SCAN+rVV10 single point with electric field gradients (12 atoms, 120 k-points): 10 s on 16 vCPUs (Intel Xeon).", "r²SCAN+rVV10 single point (12 atoms, 120 k-points): 15 s on 16 vCPUs (Intel Xeon).", "Together these used 6.7 vCPU-minutes."]}}